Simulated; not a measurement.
{"formula": "CdBeTe2", "space_group": "Pna2_1", "property": "electronic permittivity and Born charges", "method": {"name": "HSE06 perturbation theory, with the ions held, on the structure from r²SCAN+rVV10", "program": "dft", "known_error": "In our tests of HSE06 on 19 crystals without moments, the electronic permittivity was typically 2% from the measured one, and at worst 35% too low."}, "notes": ["Those differ slightly, which adds to the error of any difference between the runs, and can by itself fail a check.", "The indices and the reflectance, at normal incidence, hold well below the gap and above the vibrations, and the polarisability is by Clausius and Mossotti's relation. A single permittivity is a mean over directions, and the single index and the reflectance follow from the mean electronic permittivity. The principal indices are listed lowest first, and the birefringence is their spread.", "Tensors have x along a and y in the plane of a and b, and a Born tensor is that of the atom at its site's listed position, with a row for each direction of the field. An element's sites are numbered in the structure's order.", "The structure's stability wasn't tested in HSE06.", "The values leave out spin–orbit coupling.", "The remaining notes are on the crystal's structure and ground state.", "The gap in r²SCAN+rVV10 is typically 20 to 30% too narrow, by our tests.", "With spin–orbit coupling a gap in r²SCAN+rVV10 is usually too narrow, so it needn't be nearer the real one than the gap without."], "values": {"electronic_permittivity": 7.03, "refractive_index": 2.65, "principal_refractive_indices": [2.613, 2.666, 2.675], "birefringence": 0.062, "reflectance_below_the_gap": 0.205, "electronic_polarisability_Å3_per_formula_unit": 17.7, "electronic_permittivity_tensor": [[6.83, 0, 0], [0, 7.11, 0], [0, 0, 7.15]], "born_charges_e": [{"site": "Cd", "mean": 2.11, "tensor": [[1.99, -0.04, 0.07], [0.1, 2.14, 0.08], [-0.01, -0.09, 2.19]]}, {"site": "Be", "mean": 1.53, "tensor": [[1.56, 0.04, -0.04], [-0.1, 1.43, -0.1], [0.03, 0.09, 1.6]]}, {"site": "Te1", "mean": -1.83, "tensor": [[-1.65, -0.05, -0.02], [-0.09, -1.81, -0.1], [-0.03, -0.14, -2.05]]}, {"site": "Te2", "mean": -1.8, "tensor": [[-1.9, 0.1, 0.04], [0.06, -1.76, 0.05], [0.04, 0.06, -1.75]]}]}, "structure": {"cell": {"a": 7.326, "b": 8.611, "c": 7.044}, "sites": [["Cd", "4a", 0.0871, 0.1232, 0], ["Be", "4a", 0.0735, 0.6261, 0.0023], ["Te", "4a", 0.0592, 0.6021, 0.6542], ["Te", "4a", 0.1062, 0.1479, 0.602]], "relaxed_in": "r²SCAN+rVV10", "starting_structure": "a calculated one from the Alexandria database"}, "ground_state": {"method": "r²SCAN+rVV10", "program": "dft", "energy_above_hull_meV_per_atom": 18, "magnetic_order": "none"}, "notes_on_the_results": {"notes": ["The field's first k-mesh was too coarse, so HSE06's response is from a finer one."]}, "run_times": {"this_property": ["HSE06 single point (16 atoms, 18 k-points): 32 s on 16 vCPUs (AMD EPYC).", "HSE06 DFPT permittivity and Born charges with their ground state (16 atoms, 18 k-points): 13 min on 32 vCPUs (AMD EPYC).", "r²SCAN DFPT permittivity and Born charges with their ground state (16 atoms, 18 k-points): 1.9 min on 16 vCPUs (AMD EPYC).", "r²SCAN DFPT permittivity and Born charges with their ground state (16 atoms, 36 k-points, further k-points of its own for the field's response): 63 s on 16 vCPUs (AMD EPYC).", "HSE06 DFPT permittivity and Born charges with their ground state (16 atoms, 54 k-points, further k-points of its own for the field's response): 4.0 min on 32 vCPUs (AMD EPYC).", "Together these used 10 vCPU-hours."]}}